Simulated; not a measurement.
{"formula": "Bi3AsTe3", "space_group": "P2_1/m", "property": "band gap under pressure", "method": {"name": "r²SCAN+rVV10, from cells of slightly less and more volume with the shape and atoms relaxed, at 0 K", "program": "dft", "known_error": "In our tests of r²SCAN on nine mostly stiff crystals without moments, the gap's dE/d ln V was on average 1.0 eV from the measured one and its dE/dP 7 meV per GPa, though a soft crystal's error per GPa can be many times that."}, "notes": ["The remaining notes are on the crystal's structure and ground state.", "Without spin–orbit coupling, the gap in r²SCAN+rVV10 of a compound of Pb, Bi or Po can be far wider than the real one, as it is in PbTe and Bi₂Te₃.", "With spin–orbit coupling a gap in r²SCAN+rVV10 is usually too narrow, so it needn't be nearer the real one than the gap without."], "caution": "Some of these results are doubtful; see the notes after them.", "values": {"gap_slope_with_pressure_meV_per_GPa": -106, "gap_slope_with_log_volume_eV": 3.0, "least_direct_gap_slope_with_log_volume_eV": 2.12, "hydrostatic_bulk_modulus_GPa": 28.2}, "structure": {"cell": {"a": 8.811, "b": 4.335, "c": 12.25, "beta": 90.6}, "sites": [["Bi", "2e", 0.0887, 0.25, 0.372], ["Bi", "2e", 0.1245, 0.25, 0.8703], ["Bi", "2e", 0.6139, 0.25, 0.3596], ["As", "2e", 0.1251, 0.25, 0.6265], ["Te", "2e", 0.1377, 0.25, 0.1291], ["Te", "2e", 0.6235, 0.25, 0.1186], ["Te", "2e", 0.6249, 0.25, 0.6332]], "relaxed_in": "r²SCAN+rVV10", "starting_structure": "a calculated one from the Alexandria database"}, "ground_state": {"method": "r²SCAN+rVV10", "program": "dft", "energy_above_hull_meV_per_atom": 73, "band_gap_eV": 0.26, "band_gap_with_spin_orbit_eV": 0.0, "magnetic_order": "none"}, "notes_on_the_results": {"notes": ["With 1% less and more volume (steps of 0.01 in ln V), and the shape and atoms relaxed, the pressure changes by +0.30 and −0.27 GPa, which is a bulk modulus of 28.2 GPa. Each 1% of volume changes a by 0.58%, b by 0.15% and c by 0.27%, and the angles too.", "The r²SCAN+rVV10 gap changes by −29 meV when squeezed and by +31 meV when stretched, so dE/d ln V is 3.00 eV and dE/dP is −106.4 meV per GPa.", "The least direct gap changes by −21 meV when squeezed and by +22 meV when stretched, so its dE/d ln V is 2.12 eV and its dE/dP is −75.4 meV per GPa.", "Spin–orbit coupling closes the gap in r²SCAN+rVV10, so these values, which leave it out, may be far off.", "The remaining notes are on the crystal's structure and ground state.", "The crystal's strongest bonds, judged by their lengths, formed layers before its relaxation, and now form a three-dimensional network."]}, "run_times": {"this_property": ["r²SCAN+rVV10 relaxation in a fixed cell, 9 runs (14 atoms, 84 k-points): from 28 s (5 steps) to 54 s (8 steps) on 16 vCPUs (AMD EPYC), summing to 6.2 min.", "r²SCAN+rVV10 single point with band energies, 3 runs (14 atoms, 48 k-points): from 21 s (bands at 98 k-points) to 27 s (bands at 112 k-points) on 16 vCPUs (AMD EPYC), summing to 74 s.", "Together these used 2.0 vCPU-hours."]}}